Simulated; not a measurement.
{"film": "amorphous Ga–Zn oxide (Ga:Zn = 1:1)", "defect": "an oxygen vacancy", "series": "Oxygen vacancies in amorphous Ga–Zn oxide (Ga:Zn = 1:1), from site to site", "method": "Plane-wave PAW DFT in our DFT code, at the one k-point (¼, ¼, ¼) and at the film's own fixed lattice. r²SCAN found the structures, with the middle of a smooth cutoff at 330 eV in the searches and then at 540 eV. HSE06, DD-PBE0 and HISS are single points at those structures, at 510 eV. DD-PBE0 has 1/ε∞ = 0.306 of exact exchange, by the film's calculated ε∞, and HISS is a double range-separated hybrid. An even number of electrons was relaxed without spin, and then tested for a lower magnetic state in r²SCAN, but in the hybrids only at saddles with a narrow gap. \"HSE06, relaxed\" is no single point, but has each structure converged again in HSE06. At each charge DFT relaxed starting structures about the site, and for a full shell that stayed there a learned potential proposed more. The lowest form at the site was taken, which needn't be the lowest in the cell. Where hops were searched, it then settled, step by step, into any lower minimum that it reaches with its electrons kept, either over less than 0.2 eV or, if that minimum is no hop away, by a way no higher than its lowest hop. Values are for the settled form unless they say otherwise. A vacancy lies at that O site of the perfect film which is left over when all O are matched to those by the least movement, so it can move while trapped electrons stay on some of the same metals. An ionised one often settles at another site, and its main level then includes that move. Annealing, which wasn't done, would let an ionised one find lower sites and the glass close up further about it, and so raise its levels. A formation energy has the Fermi level at the conduction edge, counts O from ½O₂ and H from ½H₂ at rest, and has Kumagai and Oba's correction for a charge's images. A level (q/q′) is the Fermi level at which those charges tie. Levels are counted from the same method's conduction edge in the perfect cell, with its atoms at rest, so a negative one is in the gap and a positive one in the band. That edge is at Γ, from a 2×2×2 mesh. Electrons that spread over more than a quarter of the atoms are the band's, and give no value. Atoms' shares and charges, lengths and harmonic wavenumbers are r²SCAN's. A free energy adds the ideal gas and three modes for each atom that comes or goes, and no other change in the film's vibrations or edges. To see whether the glass itself had relaxed, each full shell's form was undone, with any missing O put back in the best of up to 25 holes. A form one hop away wasn't, and may include such a gain. It's the end of one of the lowest few hops, and others may end lower. In, Ga and Zn count as bonded to O within 2.65, 2.35 and 2.5 Å, and to H within 2.45, 2.2 and 2.25. A bond to O is broken or made if it passes that by 0.15 Å on both sides. Coordinates are in Å from the O, the vacant site, the H or the middle of two H.", "film's_making": "The film is modelled by 8 cubic, periodic and stoichiometric cells of 162 atoms, with no surface and no hydrogen of their own. A learned potential cooled each from a melt, at 10 K/ps from 1,900 to 700 K, at no pressure. r²SCAN relaxed the cells to zero pressure, though a cube keeps a shear stress of about 1 GPa, and aged them: it put a vacancy (neutral, and +2) or a proton at each O, or a hydride beside each metal atom, relaxed, undid that and relaxed again, and kept any form that was over 0.04 eV lower with no O–O or metal–metal bond. A wider search can still find lower ones. A sputtered or ALD film isn't made so, and its structure may differ.", "known_errors": "At 34 sites r²SCAN's search was repeated with twice the effort and another seed. Of their 60 forms, 49 kept their energy within 0.05 eV. Seven came out lower, by up to 0.4 eV (about 30% of r²SCAN's gap), and four higher, by up to 0.75. Forms in five compositions were relaxed again in cells eight times as large, in r²SCAN at the lower cutoff and with no new search. Some bare vacancies then gave their electrons to the band, and fell by 0.4 to 1.5 eV (30% of r²SCAN's gap or more), so the small cell can hold forms that a film wouldn't. They were all three neutral ones whose filled level lay within 0.3 eV of the conduction edge, three of 13 from there to 0.7, and seven of nine at +1 within 0.6, but none of 13 deeper forms. With electrons kept at the defect, 39 levels moved by 0.05 eV (root mean square; 4% of that gap), and 81 formation energies by 0.06, but 20 others, in which more than five atoms move over 0.5 Å, by 0.18 (15%). At the same structures, 16 r²SCAN levels differed in VASP by 0.04 eV, and 40 formation energies by 0.07 (root mean squares; 3 and 5% of the gap). From each method's conduction edge, 29 levels lay on average 0.57 eV higher in r²SCAN than in the RPA with G₀W₀'s edge, and 0.40 higher in HSE06 (19 and 14% of G₀W₀'s gap). DD-PBE0's and HISS's differed from the RPA's by 2 and 5% of it (root mean squares), though their gaps are 17% wider. Where the ionised vacancy barely stays at its site, how far it settles depends on the search. ", "lab_check": "We found no measured thermodynamic level or formation energy of this defect in an amorphous film, so those and their trends with composition are unchecked. In crystalline ZnO, each method makes the vacancy deep, with no stable +1 charge, as is observed. Its filled level's depth there was 32% (1.0 eV) less than its absorption peak's energy in HSE06, which misses our bar of 0.8 eV, and 9 to 11% less in DD-PBE0 and HISS. With no bar set, 53 neutral vacancies' filled levels in amorphous InGaZnO₄ were compared with the mean optical depths of states in two sorts of transistor, which were put down to vacancies only by comparison with DFT. On average HSE06's were 17 and 31% too shallow, DD-PBE0's 36 and 13% too deep, and HISS's within 15%. HSE06's gap of amorphous InGaZnO₄ is 21% under measured ones, and DD-PBE0's and HISS's are 8 to 9% over.", "cell": {"atoms": "Ga36 Zn36 O90", "side_Å": 12.64, "film's_density_g/cm³": 5.17}, "site": "cell 4, site 148 (Ga2Zn2), an O that was chosen at random, apart from its cell's others", "that_O_in_the_perfect_film": {"its_metals_(and_how_many_O_each_has)": "Ga at 1.85 Å (4 O), Ga at 1.89 Å (5 O), Zn at 2.12 Å (4 O), Zn at 2.25 Å (5 O)", "Bader_charge_e": -1.33, "electron's_potential_energy_over_the_mean_at_O_eV": -0.04, "atoms_within_3.5_Å_xyz": "O 0.00 0.00 0.00; Ga 0.71 -0.82 -1.50; Ga -1.42 1.12 0.53; Zn 0.65 -1.57 1.26; Zn 1.60 1.03 1.19; O -0.12 1.90 1.73; O 1.18 -2.33 -0.49; O -2.78 0.49 -0.64; O 2.42 -0.74 1.48; O 1.79 0.35 -2.51; O 2.33 2.21 -0.22; O -0.33 -1.27 -2.95; O -2.34 0.53 2.16; O -0.30 -1.95 2.82; Zn 1.57 2.35 -2.00"}, "cell's_gap_eV": {"r²SCAN": 1.6, "HSE06": 2.83, "DD-PBE0": 4.1, "HISS": 3.76, "HSE06, relaxed": 2.86}, "calculated_static_permittivity_in_the_correction": 10.8, "charges": [{"charge": "+2", "starting_structures": "27, of which 4 went to another place or bonding", "film's_change": {"furthest_move": "O by 1.77 Å", "move_over_0.5_Å": "6 O, 2 Ga and 3 Zn", "bonds_broken": "1 Ga–O and 6 Zn–O", "bonds_made": "3 Ga–O and 3 Zn–O"}, "atoms_within_3.5_Å_xyz": "Ga -1.72 0.31 0.78; O -0.30 1.28 1.57; Zn 0.54 -1.83 1.16; Zn 1.64 1.00 1.23; O -1.66 -1.58 0.72; O 1.23 -2.44 -0.56; O 2.26 -0.81 1.50; O -2.72 0.68 -0.69; O 2.27 2.15 -0.23; O -0.14 -1.28 -2.97; O 2.03 0.00 -2.58; Ga 1.60 -1.78 -2.28", "formation_energy_eV": {"r²SCAN": 4.5, "HSE06": 4.97, "DD-PBE0": 6.14, "HISS": 6.05, "HSE06, relaxed": 5.0}, "of_which_the_images'_correction_in_r²SCAN_eV": 0.38, "a_lower_form_one_hop_away": {"hop": "the vacancy moves", "barrier_in_r²SCAN_eV": 0.92, "formation_energy_eV": {"r²SCAN": 2.82, "HSE06": 3.21, "DD-PBE0": 4.39, "HISS": 4.38, "HSE06, relaxed": 3.22}}}, {"charge": "+1", "starting_structures": "5, of which 1 gave electrons to the conduction band", "trapped_electrons": {"of_the_highest_filled_level": "Ga with 3 O has 31% (and gains 0.51 e), Ga with 4 O has 8% (and gains 0.15 e)", "closest_of_those_metals": "Ga–Ga at 3.34 Å, against 3.52 in the perfect film"}, "film's_change": {"furthest_move": "O by 1.58 Å", "move_over_0.5_Å": "4 O, 1 Ga and 3 Zn", "bonds_broken": "1 Ga–O and 4 Zn–O", "bonds_made": "2 Ga–O and 1 Zn–O"}, "trapped_electrons'_Kohn–Sham_level_eV": {"r²SCAN": -1.02, "HSE06": -1.65, "DD-PBE0": -2.75, "HISS": -2.22, "HSE06, relaxed": -1.64}, "formation_energy_eV": {"r²SCAN": 4.9, "HSE06": 5.12, "DD-PBE0": 5.79, "HISS": 5.94, "HSE06, relaxed": 5.13}, "of_which_the_images'_correction_in_r²SCAN_eV": 0.11}, {"charge": "0", "starting_structures": "35, of which 4 gave electrons to the conduction band", "trapped_electrons": {"of_the_highest_filled_level": "Ga with 3 O has 16% (and gains 0.65 e), Ga with 3 O has 16% (and gains 0.60 e)", "closest_of_those_metals": "Ga–Ga at 2.49 Å, against 3.52 in the perfect film"}, "film's_change": {"furthest_move": "O by 1.32 Å", "move_over_0.5_Å": "4 O, 2 Ga and 1 Zn", "bonds_broken": "3 Ga–O and 3 Zn–O", "bonds_made": "2 Ga–O and 1 Zn–O"}, "atoms_within_3.5_Å_xyz": "Ga -1.19 0.19 0.17; Ga 0.56 -0.66 -1.38; O -0.32 1.21 1.61; Zn 1.63 1.04 1.34; Zn 0.77 -1.84 1.41; O 1.15 -2.26 -0.43; O -2.24 -1.54 0.57; O -2.74 0.77 -0.64; O 2.41 -0.78 1.51; O 1.73 0.44 -2.45; O 2.26 2.18 -0.16; O -0.27 -1.23 -2.97; Zn 1.44 2.43 -1.93", "trapped_electrons'_Kohn–Sham_level_eV": {"r²SCAN": -1.55, "HSE06": -2.37, "DD-PBE0": -3.51, "HISS": -3.04, "HSE06, relaxed": -2.37}, "formation_energy_eV": {"r²SCAN": 4.09, "HSE06": 3.94, "DD-PBE0": 4.05, "HISS": 4.29, "HSE06, relaxed": 3.93}}], "level_(+2/0)_from_the_conduction_edge_eV": {"r²SCAN": -0.21, "HSE06": -0.52, "DD-PBE0": -1.04, "HISS": -0.88, "HSE06, relaxed": -0.53}, "that_level_with_the_lower_forms_one_hop_away_eV": {"r²SCAN": 0.64, "HSE06": 0.36, "DD-PBE0": -0.17, "HISS": -0.05, "HSE06, relaxed": 0.36}, "stable_charge_at_the_conduction_edge,_before_any_hop": {"r²SCAN": "0", "HSE06": "0", "DD-PBE0": "0", "HISS": "0", "HSE06, relaxed": "0"}, "those_methods_agree_on_it": true, "levels_with_every_charge_at_the_chosen_site_eV": {"(+2/+1)": {"r²SCAN": 0.4, "HSE06": 0.15, "DD-PBE0": -0.35, "HISS": -0.12, "HSE06, relaxed": 0.13}, "(+1/0)": {"r²SCAN": -0.81, "HSE06": -1.18, "DD-PBE0": -1.73, "HISS": -1.65, "HSE06, relaxed": -1.19}}, "correlation_energy_U_there,_the_second_electron's_level_less_the_first's_eV": {"r²SCAN": -1.2, "HSE06": -1.33, "DD-PBE0": -1.38, "HISS": -1.53, "HSE06, relaxed": -1.32}, "notes": ["At charge +2, the film doesn't go back once the defect is undone, but in r²SCAN stays 1.35 eV over where it began.", "In r²SCAN, HSE06 and relaxed HSE06, the other charge is the stable one after that hop."], "note_on_the_runs": "A run of rough relaxations has up to four, with the time of all and the steps of the longest.", "run_times": ["rough r²SCAN relaxations of a search, in our DFT code, 35 runs (161 to 162 atoms): 138 to 2,277 s each on 4 vCPUs (AMD EPYC, Intel Xeon).", "relaxations with a learned potential, and not DFT, 2 runs (161 atoms): 5 s each on one shared H100.", "r²SCAN relaxation and single point, in our DFT code, 4 runs (161 to 162 atoms): 140 to 553 s each on 8 vCPUs (AMD EPYC, Intel Xeon).", "single points in HSE06, DD-PBE0, HISS, with the search for lower states, in our DFT code, 3 runs (161 atoms): 45 to 146 s each on one H100.", "HSE06 relaxation and single point, in our DFT code, 3 runs (161 atoms): 31 to 55 s each on one H100.", "the molecule O₂ in each method, in our DFT code (2 atoms): 79 s on one H200.", "r²SCAN force constants by finite differences, in our DFT code (162 atoms): 245 s on 8 vCPUs (Intel Xeon).", "rough r²SCAN relaxations of a search, in our DFT code (162 atoms): 8 s on one H200.", "r²SCAN relaxation and single point, in our DFT code (162 atoms): 13 s on one H200.", "single points in HSE06, DD-PBE0, HISS, with the search for lower states, in our DFT code (162 atoms): 40 s on one H200.", "HSE06 relaxation and single point, in our DFT code (162 atoms): 18 s on one H200.", "single points in r²SCAN, HSE06, DD-PBE0, HISS, with the search for lower states, in our DFT code (162 atoms): 104 s on one H200.", "single points in HSE06, with the search for lower states, in our DFT code (162 atoms): 31 s on one H200."]}